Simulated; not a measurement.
{"formula": "CuZn2InS4", "space_group": "I-42m", "property": "elastic stiffness", "method": {"name": "r²SCAN, from the stresses under strains of about 1% with the atoms relaxed, at 0 K", "program": "dft", "known_error": "In our tests of r²SCAN on semiconductors and insulators without moments, the bulk modulus was typically 6% from the measured one (167 crystals), and the shear modulus 4%, mostly too high (57)."}, "notes": ["The constants are the independent ones, in Voigt's notation, with x along a and y in the plane of a and b.", "The first three moduli are a polycrystal's, as Hill's means of Reuss's and Voigt's bounds, and they give the sound speeds and the Debye temperature. The hydrostatic bulk modulus is a single crystal's, in the limit of zero pressure. The minimum conductivity is Cahill's estimate of what vibrations alone would carry in the same solid fully disordered, at high temperature, and isn't the crystal's.", "An elastically stable crystal can still have unstable vibrations.", "The remaining notes are on the crystal's structure and ground state.", "r²SCAN puts Cu's and Ag's filled d levels too high, so such a compound's gap is typically 0.6 to 1.1 eV too narrow, and can close."], "structure": {"cell": {"a": 5.453, "c": 10.956}, "sites": [["Cu", "2a", 0, 0, 0], ["Zn", "4d", 0, 0.5, 0.25], ["In", "2b", 0, 0, 0.5], ["S", "8i", 0.2362, 0.2362, 0.1286]], "relaxed_in": "r²SCAN", "starting_structure": "a calculated one from the Materials Project"}, "values": {"bulk_modulus_GPa": 76.2, "shear_modulus_GPa": 31.4, "young_modulus_GPa": 82.7, "poisson_ratio": 0.32, "elastically_stable": true, "elastic_constants_GPa": {"C11": 101, "C12": 63.4, "C13": 64.1, "C33": 102, "C44": 45.2, "C66": 43.0}, "density_g_per_cm3": 4.46, "hydrostatic_bulk_modulus_GPa": 76.2, "bulk_modulus_bounds_GPa": [76.2, 76.2], "shear_modulus_bounds_GPa": [28.6, 34.1], "universal_anisotropy_index": 0.97, "bulk_over_shear_modulus": 2.43, "young_moduli_along_x_y_z_GPa": [51.5, 51.5, 51.7], "linear_compressibilities_along_x_y_z_per_TPa": [4.44, 4.44, 4.23], "longitudinal_sound_speed_km_per_s": 5.15, "transverse_sound_speed_km_per_s": 2.65, "mean_sound_speed_km_per_s": 2.97, "debye_temperature_K": 324, "minimum_lattice_thermal_conductivity_W_per_m_K": 0.78}, "measured": ["Measured on CuZn2InS4 (sphalerite, cation-disordered, F-43m): Debye temperature 296 K (ceramic, calorimetric, heat capacity)."], "ground_state": {"method": "r²SCAN", "program": "dft", "energy_above_hull_meV_per_atom": 5, "magnetic_order": "none"}, "run_times": {"this_property": ["r²SCAN relaxation in a fixed cell for the elastic constants, 2 runs (8 atoms, 147 k-points, 6 steps): 16 to 20 s each on 16 vCPUs (AMD EPYC).", "r²SCAN relaxation in a fixed cell for the elastic constants, 2 runs (8 atoms, 147 k-points, 6 steps): 93 to 99 s each on 4 vCPUs (AMD EPYC).", "Together these used 22 vCPU-minutes."]}}